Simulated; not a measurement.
{"formula": "YAgTeS", "space_group": "R-3m", "property": "infrared spectrum", "method": {"name": "r²SCAN+rVV10, from the harmonic vibrations at Γ and the Born charges, with the response to a field in r²SCAN", "program": "dft", "known_error": "In our tests of r²SCAN on 200 measured infrared and Raman lines of 41 crystals, half of the frequencies were within 1.6% and nine in ten within 7%, soft ones worst, but no intensity was compared with a measurement."}, "notes": ["By symmetry, the optical modes are 4A1g + 4Eg, seen in Raman spectra alone; and 3A2u + 3Eu, seen in infrared spectra alone.", "Only a few kinds of bond are examined in naming a mode's motion, so it may also stretch others.", "The lines are at their harmonic, transverse frequencies. Stability away from Γ wasn't calculated. Intensities are areas, averaged over directions and for a mole of the formula as it's written. A relative one has the largest as 100, and is null where symmetry forbids the line. Brackets give the direction of the field that is absorbed. Only the main shares of the kinetic energy are given.", "The values leave out spin–orbit coupling.", "The remaining notes are on the crystal's structure and ground state.", "r²SCAN+rVV10 puts Cu's and Ag's filled d levels too high, so such a compound's gap is typically 0.6 to 1.1 eV too narrow, and can close.", "With spin–orbit coupling a gap in r²SCAN+rVV10 is usually too narrow, so it needn't be nearer the real one than the gap without."], "structure": {"cell": {"a": 4.49, "c": 34.896}, "sites": [["Ag", "6c", 0, 0, 0.1886], ["Y", "6c", 0, 0, 0.3836], ["Te", "6c", 0, 0, 0.1076], ["S", "6c", 0, 0, 0.3039]], "relaxed_in": "r²SCAN+rVV10", "starting_structure": "a calculated one from the Alexandria database"}, "values": {"infrared_active_lines": 6, "strongest_line_cm-1": 262, "its_intensity_km_per_mol": 785, "total_intensity_km_per_mol": 1457, "highest_polar_longitudinal_frequency_cm-1": 308, "lines": [{"frequency_cm-1": 47, "symmetry": "Eg", "relative_intensity": null, "raman_active": true, "kinetic_energy": "Te 48%, Ag 44%"}, {"frequency_cm-1": 59, "symmetry": "Eu (⊥ c)", "relative_intensity": 0, "raman_active": false, "kinetic_energy": "Ag 60%, Y 29%"}, {"frequency_cm-1": 82, "symmetry": "A1g", "relative_intensity": null, "raman_active": true, "kinetic_energy": "Ag 84%, Te 15%", "motion": "stretches Ag–Te"}, {"frequency_cm-1": 85, "symmetry": "Eu (⊥ c)", "relative_intensity": 23, "raman_active": false, "kinetic_energy": "Te 63%, Y 22%", "motion": "stretches Ag–Te"}, {"frequency_cm-1": 90, "symmetry": "Eg", "relative_intensity": null, "raman_active": true, "kinetic_energy": "Ag 42%, Y 40%", "motion": "stretches Ag–Te"}, {"frequency_cm-1": 97, "symmetry": "A2u (∥ c)", "relative_intensity": 0, "raman_active": false, "kinetic_energy": "Ag 50%, Y 37%"}, {"frequency_cm-1": 106, "symmetry": "Eg", "relative_intensity": null, "raman_active": true, "kinetic_energy": "Te 42%, Y 38%", "motion": "stretches Ag–Te"}, {"frequency_cm-1": 125, "symmetry": "A1g", "relative_intensity": null, "raman_active": true, "kinetic_energy": "Te 57%, Y 28%", "motion": "stretches Ag–Te"}, {"frequency_cm-1": 133, "symmetry": "A2u (∥ c)", "relative_intensity": 17, "raman_active": false, "kinetic_energy": "Te 62%, Ag 19%, Y 18%", "motion": "stretches Ag–Te"}, {"frequency_cm-1": 174, "symmetry": "A1g", "relative_intensity": null, "raman_active": true, "kinetic_energy": "Y 71%, Te 27%"}, {"frequency_cm-1": 254, "symmetry": "A2u (∥ c)", "relative_intensity": 45, "raman_active": false, "kinetic_energy": "S 78%, Y 20%", "motion": "stretches Y–S"}, {"frequency_cm-1": 257, "symmetry": "A1g", "relative_intensity": null, "raman_active": true, "kinetic_energy": "S 100%", "motion": "stretches Y–S"}, {"frequency_cm-1": 262, "symmetry": "Eu (⊥ c)", "relative_intensity": 100, "raman_active": false, "kinetic_energy": "S 76%, Y 24%", "motion": "stretches Y–S"}, {"frequency_cm-1": 285, "symmetry": "Eg", "relative_intensity": null, "raman_active": true, "kinetic_energy": "S 86%", "motion": "stretches Y–S"}]}, "ground_state": {"method": "r²SCAN+rVV10", "program": "dft", "energy_above_hull_meV_per_atom": 28, "magnetic_order": "none"}, "notes_on_the_results": {"notes": ["The Born charges, as means over directions and each element's atoms, are 1.17 for Ag, 4.13 for Y, −2.50 for Te and −2.80 for S."]}, "run_times": {"this_property": ["r²SCAN+rVV10 finite-difference Γ-point phonons with their ground state (8 atoms, 100 k-points): 21 s on 16 vCPUs (AMD EPYC).", "r²SCAN DFPT permittivity and Born charges with their ground state (8 atoms, 100 k-points, further k-points of its own for the field's response): 24 s on 16 vCPUs (AMD EPYC).", "Together these used 12 vCPU-minutes."]}}